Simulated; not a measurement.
{"formula": "AgCd2AlS4", "space_group": "I-42m", "property": "lattice thermal conductivity", "of": {"temperature_K": 300}, "method": {"name": "the phonons' Boltzmann equation with three-phonon, four-phonon and isotope scattering, and wave-like tunnelling between branches, on forces from r²SCAN", "program": "The DFT code, phono3py 4.13 and FourPhonon 1.3, with our own scripts for the force constants", "known_error": "In our test of r²SCAN near 300 K on 44 crystals that are bonded in three dimensions, it lay typically 13% above single crystals' measured values and 50% above polycrystals', and one in ten was off by a factor of 2."}, "notes": ["The crystal is taken as perfectly ordered, and any mixing of its elements on one kind of site, as in a solid solution, would usually lower the conductivity, and greatly if their masses differ widely.", "The conductivity is a mean over directions, for the perfect lattice as it is at 0 K, whether or not that survives to this temperature.", "The force constants were fitted to the forces in 140 randomly displaced supercells, with Born charges found by perturbation theory with r²SCAN.", "The strongest bonds set the cubic forces' share, which says little of a loosely held atom.", "The carriers' medians are weighted by the heat that each mode carries, and that of the free path needn't be the product of the other two. These medians follow whichever modes still carry the heat, so more scattering can raise them.", "Branches are counted from the lowest at each wavevector.", "The phonons' mesh has 1,210 wavevectors, and a listed mode's share of the heat is that of all its equivalent wavevectors together. The modes nearest Γ also stand for the longer waves that the mesh misses, so their shares, and those of the lowest frequencies, depend on the mesh. The four-phonon rates are sampled at random, so the lifetime and share of a mode that is scattered mostly that way can be far off.", "Tunnelling between branches is in the conductivity, and is left out of the shares of the heat and of the medians.", "The grains' walls are taken to scatter every phonon. The values by axis within one grain have the bulk crystal's tunnelling.", "Wavevectors q are in the reciprocal axes of the conventional cell.", "The remaining notes are on the crystal's structure and ground state.", "r²SCAN puts Cu's and Ag's filled d levels too high, so such a compound's gap is typically 0.6 to 1.1 eV too narrow, and can close."], "structure": {"cell": {"a": 5.818, "c": 10.997}, "sites": [["Ag", "2a", 0, 0, 0], ["Cd", "4d", 0, 0.5, 0.25], ["Al", "2b", 0, 0, 0.5], ["S", "8i", 0.2271, 0.2271, 0.3843]], "relaxed_in": "r²SCAN", "starting_structure": "a calculated one, made by putting other elements into a structure from the Materials Project or the Crystallography Open Database and relaxing it with the learned potential PET-OMat"}, "values": {"conductivity_W_per_m_K": 2.2, "conductivity_by_axis_W_per_m_K": {"a": 2.2, "b": 2.2, "c": 2.1}, "isotopically_pure_conductivity_W_per_m_K": 2.2, "conductivity_in_100_nm_grains_W_per_m_K": 1.2, "conductivity_by_axis_within_one_100_nm_grain_W_per_m_K": {"a": 1.3, "b": 1.3, "c": 1.1}, "frequency_below_which_heat_is_carried_in_100_nm_grains_cm-1": {"50%": 34, "90%": 90}, "percent_of_heat_by_the_lowest_three_branches_in_100_nm_grains": 64, "lattice_thermal_diffusivity_mm2_per_s": 1.4, "isochoric_heat_capacity_MJ_per_m3_K": 1.61, "heat_carriers": {"median_free_path_nm": 72, "median_speed_km_per_s": 2.0, "median_lifetime_ps": 34, "percent_of_heat_capacity_that_carries_half_the_heat": 0.36}, "frequency_below_which_heat_is_carried_cm-1": {"50%": 24, "90%": 70}, "percent_of_heat_by_frequency_cm-1": {"0 to 20": 30, "20 to 30": 33, "30 to 40": 14, "40 to 50": 6, "50 to 60": 4, "60 to 70": 4, "70 to 80": 3, "80 to 90": 2, "90 to 100": 1, "over 100": 5}, "percent_of_heat_by_branch": {"1": 38, "2": 29, "3": 12, "4": 2, "5": 4, "6": 4, "7 to 24": 10}, "modes_that_carry_the_most_heat": [{"branch": 1, "at": "q = (1/11, 0, 0)", "equivalent_wavevectors": 4, "frequency_cm-1": 11, "speed_km_per_s": 2.1, "lifetime_ps": 260, "percent_of_heat": 6.9}, {"branch": 2, "at": "q = (1/11, 0, 0)", "equivalent_wavevectors": 4, "frequency_cm-1": 12, "speed_km_per_s": 2.3, "lifetime_ps": 200, "percent_of_heat": 6.1}, {"branch": 1, "at": "q = (1/11, 0, 1/5)", "equivalent_wavevectors": 8, "frequency_cm-1": 12, "speed_km_per_s": 1.5, "lifetime_ps": 180, "percent_of_heat": 4.9}, {"branch": 3, "at": "q = (1/11, 0, 0)", "equivalent_wavevectors": 4, "frequency_cm-1": 22, "speed_km_per_s": 4.2, "lifetime_ps": 35, "percent_of_heat": 3.7}, {"branch": 2, "at": "q = (1/11, 0, 1/5)", "equivalent_wavevectors": 8, "frequency_cm-1": 21, "speed_km_per_s": 2.4, "lifetime_ps": 54, "percent_of_heat": 3.5}, {"branch": 1, "at": "q = (2/11, 1/11, 1/5)", "equivalent_wavevectors": 16, "frequency_cm-1": 23, "speed_km_per_s": 2.1, "lifetime_ps": 44, "percent_of_heat": 3.1}, {"branch": 1, "at": "q = (1/11, 1/11, 1/5)", "equivalent_wavevectors": 8, "frequency_cm-1": 16, "speed_km_per_s": 1.6, "lifetime_ps": 110, "percent_of_heat": 2.9}, {"branch": 3, "at": "q = (0, 0, 1/5)", "equivalent_wavevectors": 2, "frequency_cm-1": 25, "speed_km_per_s": 3.8, "lifetime_ps": 51, "percent_of_heat": 2.8}], "heat_capacity_weighted_anharmonic_linewidth_percent_of_frequency": 2.5, "cubic_forces_at_classical_thermal_displacements_percent_of_harmonic": 22, "four_phonon_percent_of_heat_carrying_phonons_scattering": 29, "tunnelling_percent_of_conductivity": 4}, "ground_state": {"method": "r²SCAN", "program": "dft", "energy_above_hull_meV_per_atom": 0, "magnetic_order": "none"}, "notes_on_the_results": {"notes": ["The conductivity would be 51% higher without four-phonon scattering, and unchanged in the relaxation-time approximation.", "Our own correction for the longest sound waves, which phono3py's mesh samples poorly, gives 17% of the conductivity.", "Tunnelling isn't calculated again for the mean values without four-phonon scattering, with one isotope of each element and in grains, but is held at 0.09 W/(m K).", "By the fitted force constants, the lowest optical mode at Γ is 43 cm⁻¹, moving the atoms mostly perpendicular to c, with 53% of its kinetic energy on Ag, 34% on Cd and 13% on S; and the lowest mode of the waves that double the cell, at q = (1/2, 1/2, 0), is 36 cm⁻¹, with 47% of its kinetic energy on Ag, 37% on Cd and 16% on S. Under 40 cm⁻¹ the fit can be off by tens of cm⁻¹, and can hide a weak instability.", "A separate calculation of its harmonic spectrum, by frozen waves, found no imaginary mode at its own wavevectors."]}, "run_times": {"this_property": ["Drawing of randomly displaced supercells: 1 s on 4 vCPUs (Intel Xeon).", "r²SCAN single point, 80 runs: from 8 s (32 atoms, 12 k-points) to 17 s (40 atoms, 9 k-points) on 16 vCPUs (AMD EPYC), summing to 15 min.", "r²SCAN single point, 64 runs: from 8 s (24 atoms, 9 k-points) to 26 s (24 atoms, 18 k-points) on 4 vCPUs (AMD EPYC), summing to 17 min.", "r²SCAN DFPT permittivity and Born charges with their ground state (8 atoms, 75 k-points, further k-points of its own for the field's response): 33 s on 4 vCPUs (AMD EPYC).", "phono3py and FourPhonon, phonon Boltzmann transport with three-phonon scattering and randomly sampled four-phonon processes, after a fit of force constants to given forces (8 atoms, 1,210 three-phonon q-points): 2.9 min on 16 vCPUs (AMD EPYC).", "Together these used 5.8 vCPU-hours."]}}